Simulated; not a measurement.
{"formula": "Ba6Ni25S27", "space_group": "Pm-3m", "property": "relaxed structure and formation energy", "method": {"name": "r²SCAN", "program": "dft", "known_error": "On magnetic metals in our tests, it missed measured formation enthalpies by 0.08 eV per atom and volumes by 2% on average. Its competing phases and elements may have used any of our builds. Put on one zero, their energies agreed within 0.13 meV per atom in nine of ten, but about one magnetic run in fifty ended in another state."}, "notes": ["The hull is built from a list of measured and predicted phases of these elements, in the same method. Most of those were relaxed by a learned potential and then loosely by DFT, which in a few left the potential's cell as it was.", "In our tests the cohesive energies of 22 transition metals missed by 0.4 eV per atom on average, and a compound carries its elements' errors in proportion.", "The states at the Fermi level are averaged over about 0.1 eV.", "A label such as Ni1 counts that element's sites, in the structure's order.", "The formation energy is relative to bcc Ba, ferromagnetic fcc Ni and orthorhombic S₈.", "Our list of phases has no other structure of this formula, so none was compared.", "r²SCAN can give a metal moments that are too large, or that the real one lacks, and can choose the wrong order."], "caution": "Some of these results are doubtful; see the notes after them.", "structure": {"cell": {"a": 10.02}, "sites": [["Ba", "6e", 0.3054, 0, 0], ["Ni", "1b", 0.5, 0.5, 0.5], ["Ni", "24m", 0.366, 0.366, 0.1404], ["S", "1a", 0, 0, 0], ["S", "6f", 0.2567, 0.5, 0.5], ["S", "8g", 0.2225, 0.2225, 0.2225], ["S", "12h", 0.2636, 0.5, 0]], "relaxed_in": "r²SCAN", "before_relaxation": {"source": "a measured one from the Crystallography Open Database", "space_group": "Pm-3m", "cell": {"a": 10.056}, "sites": [["Ba", "6e", 0.3055, 0, 0], ["Ni", "1b", 0.5, 0.5, 0.5], ["Ni", "24m", 0.364, 0.364, 0.1438], ["S", "1a", 0, 0, 0], ["S", "6f", 0.2623, 0.5, 0.5], ["S", "8g", 0.2178, 0.2178, 0.2178], ["S", "12h", 0.2584, 0.5, 0]]}}, "values": {"formation_energy_eV_per_atom": -0.828, "energy_above_hull_meV_per_atom": 41, "cohesive_energy_eV_per_atom": 4.42, "band_gap_eV": 0.0, "states_at_fermi_level_per_eV_per_atom": 0.72, "unenhanced_sommerfeld_coefficient_mJ_per_K2_per_mol_of_atoms": 1.71, "density_g_per_cm3": 5.21, "volume_Å3_per_atom": 17.35, "magnetic_order": "ferrimagnetic", "kind_of_order_is_decided_in_this_method": false, "net_moment_μB_per_formula_unit": 0.84, "dimensions_of_bonding": 3, "is_polar": false, "nearest_neighbours_Å": {"Ni–S": 2.19, "Ba–S": 3.06}, "neighbours": {"Ba": "9 S (1 at 3.06, 4 at 3.26 and 4 at 3.28 Å)", "Ni1": "6 S at 2.44 Å [NiS₆ octahedron]", "Ni2": "4 S (1 at 2.19, 2 at 2.20 and 1 at 2.23 Å) and 2 Ni at 2.69 Å [NiS₄ tetrahedron, angles 99 to 126°]", "S1": "6 Ba at 3.06 Å", "S2": "5 Ni (4 at 2.23 and 1 at 2.44 Å)", "S3": "3 Ni at 2.19 Å and 3 Ba at 3.26 Å", "S4": "4 Ni at 2.20 Å and 2 Ba at 3.28 Å"}, "shortest_distances_of_other_pairs_Å": {"Ba–Ba": 3.9, "Ba–Ni": 3.97}, "lowest_mixture_of_other_formulas": [{"formula": "NiS", "space_group": "P6_3/mmc", "share_of_atoms": 0.448, "formation_energy_eV_per_atom": -0.486}, {"formula": "Ni3S2", "space_group": "R32", "share_of_atoms": 0.345, "formation_energy_eV_per_atom": -0.432, "structure_is_from": "the Materials Project"}, {"formula": "BaS", "space_group": "Fm-3m", "share_of_atoms": 0.207, "formation_energy_eV_per_atom": -2.428, "structure_is_from": "the Materials Project"}], "energy_above_that_mixture_meV_per_atom": 41}, "measured": ["Measured at an unlisted temperature: a = 10.056 Å (Gelabert et al., Chemistry - A European Journal, 1997; COD 1005034). The relaxed volume is 1.1% smaller. In the measured cell, the relaxed fractional coordinates put every atom within 0.09 Å of its measured place.", "Measured: volume 17.54 Å³/atom (diffraction)."], "notes_on_the_results": {"notes": ["DFT reaches this structure both by itself and after a learned potential has taken the relaxation's first steps. No distortion of lower symmetry was looked for, except any that an order of spins or orbitals brings, so the crystal may be unstable against one.", "Through its 9 S, Ba shares faces with 5 Ba, edges with 8 Ni, and corners with 1 Ba and 12 Ni. Through its 6 S, Ni1 shares corners with 24 Ni (Ni–S–Ni 122°). Through its 4 S, Ni2 shares edges with 2 Ba and 3 Ni, and corners with 3 Ba and 6 Ni (Ni–S–Ni 94 to 124°).", "The relaxed crystal is itself among the listed phases, one from the Materials Project, and the Materials Project or the COD lists a sample in its space group.", "The magnetic order is undecided, since the lowest states are too close to rank with confidence."]}, "run_times": {"relaxation_and_ground_state": ["The learned potential PET-OMat, first guess at the structure, which DFT may not use (58 atoms): 10 s on 4 vCPUs (AMD EPYC).", "r²SCAN single point, 93 runs: from 14 s (58 atoms, 3×3×3 k-mesh, spin-polarised) to 11 min (58 atoms, 32 k-points, spin-polarised, light settings) on 16 vCPUs, summing to 2.7 h.", "r²SCAN relaxation, 3 runs (58 atoms): from 30 s (128 k-points, 5 steps) to 2.3 min (54 k-points, spin-polarised, 8 steps) on 16 vCPUs (AMD EPYC), summing to 3.9 min.", "r²SCAN single point with band energies (58 atoms, 128 k-points, bands at 19 k-points, spin-polarised): 2.4 min on 16 vCPUs (AMD EPYC).", "Together these used 46 vCPU-hours."]}}